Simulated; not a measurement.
{"step": "CHNH2* → CHNH* + H*", "face": "Mo₃Si(110)", "about": "Part of a network of reactions for the thermal atomic layer deposition of Mo3Si on itself. The slab was cut from the crystal at rev-vdW-DF2's lattice (a = 4.891 Å), and is 6.7 Å thick, with its lowest 44% of atoms held and Si outermost. In rev-vdW-DF2 it had the lowest surface energy of 15 endings of 5 low-index faces that aren't polar, each in its smallest cell, at chemical potentials midway between those of the film's equilibria with its two neighbouring solids. In rev-vdW-DF2's tests of this slab with Cl, CO and an adatom, a finer k-mesh than the energies' moved an energy of adsorption by up to 0.008 eV (0.5%), a wider cell (where the site was the same) by 0.005 eV (0.3%), and more held layers by 0.05 eV (3.1%), where the percentages are of those energies' mean size.", "method": "Plane-wave PAW DFT in our DFT code. rev-vdW-DF2 made the structures and vibrations, from starts that learned potentials proposed, and r²SCAN+rVV10, optB88-vdW and RPBE are single points on those structures. optB88-vdW is close kin to rev-vdW-DF2, so their agreement shows little, and RPBE has no dispersion, so it binds large fragments too weakly. A star marks what is adsorbed. Each fragment is alone in its cell on a clean face, where a film that grows is crowded and rough. Energies are electronic, with no zero-point energy unless they say so. The slab is Mo48Si24, with its lowest 32 atoms held, in a cell of 1.35 nm² by 22.5 Å, with a dipole correction. Its k-mesh is 2×2 shifted for structures and 3×3 shifted for energies, which are extrapolated from a Gaussian smearing of 0.2 eV. Each energy had a search for lower electronic states. rev-vdW-DF2's also tested for a magnet, and the other methods have spin only where it found one. Wavenumbers are with the slab held still, so by the reduced mass the stretch of a bond to one of its atoms is too low, by up to about half where that atom is much the lighter. Reactants and products are each at their lowest found, and apart, from runs that aren't among those timed here. Atoms count as bonded within 1.22 times the sum of their covalent radii plus 0.1 Å, and hollows of different stacking aren't told apart.", "search": "The learned potential PET-MAD began 18 scans and 40 guesses with the bonds half made, and refined the lowest, which it also tried at 24 other places. Another learned potential climbed from 32 copies of the lowest tops. DFT tried 3 of the lowest paths, and a lower one may exist. Moves between sites and conformers are taken to be faster than the step. One calculator jumped between all these structures, which is the likely cause of any warning on its trajectory's energy.", "known_errors": ["Against 15 barriers of small molecules on Ru, Rh, Ir and NiAl, derived from measurements (three are those of functionals that match molecular beams, one of them RPBE), the mean absolute error was 0.41 eV (46% of the mean size) in rev-vdW-DF2, 0.50 (55%) in r²SCAN+rVV10, 0.35 (39%) in optB88-vdW and 0.16 (18%) in RPBE. On average rev-vdW-DF2 put the 7 from the gas 0.56 eV (77%) too low, the 5 splittings on the surface 0.29 eV (31%) too low and the 3 recombinations 0.28 eV (22%) too high. In rev-vdW-DF2, 29 differences between them of over 0.2 eV (0.87 on average) were 58% off, and 86% had the right sign. So rev-vdW-DF2 missed our pass mark (0.2 eV and 25%, with differences under 50% off and 85% right in sign). RPBE met it. Trends between faces are barely tested. No measured case had a halogen, a precursor or a large ligand, or was on Mo or a silicide.", "A random 162 steps were searched again on PET-MAD alone, about three times as hard and from another seed. In rev-vdW-DF2 its top was over 0.1 eV lower (about 14% of a typical barrier) in 24, and that much higher in 11. Only 10 of the lower ones were converged saddles that lead to the products, and those were at most 0.5 eV lower.", "As a test of the program alone, VASP made r²SCAN+rVV10 single points on the same structures for 1099 steps of smaller fragments without spin. Its barriers differed from our DFT code's by a mean 0.004 eV (0.6% of their mean size), and by at most 0.03."], "outcome": "The top is a saddle that was converged on DFT's forces, with a negative curvature along its mode. DFT relaxations from its two sides gave the structures before and after it. Those could stop at 0.05 eV/Å, so either may be a shelf and no true minimum.", "top_above_the_reactants_eV": {"rev-vdW-DF2": 1.18, "r²SCAN+rVV10": 1.28, "optB88-vdW": 1.2, "RPBE": 1.23, "range": "0.10 eV, 8% of their mean size (0.10 eV without RPBE)"}, "reaction_energy_eV": {"rev-vdW-DF2": 0.34, "r²SCAN+rVV10": 0.37, "optB88-vdW": 0.41, "RPBE": 0.49, "range": "0.15 eV, 37% of their mean size (0.07 eV without RPBE)", "signs": "agree"}, "rates": {"about": "By transition-state theory, at kT/h over the highest in free energy of the top and the two sides, with no tunnelling, diffusion or count of equivalent paths. Where two fragments meet, a constant is per site, and is to be multiplied by both coverages. The adsorbate's atoms vibrate harmonically on a rigid slab, with imaginary modes and those under 50 cm⁻¹ raised to that, which understates the entropy of what is loosely bound.", "°C": [200, 300, 400], "forward": {"rev-vdW-DF2_zero_point_change_to_the_top_eV": -0.23, "rev-vdW-DF2_prefactor_over_the_top_at_300_°C_per_s": "1.4e+13", "log10_rate_constant_per_s": {"rev-vdW-DF2": [2.9, 4.8, 6.1], "r²SCAN+rVV10": [1.9, 3.9, 5.4], "optB88-vdW": [2.7, 4.6, 6.0], "RPBE": [2.4, 4.3, 5.7], "range": [1.0, 0.9, 0.7], "range_without_RPBE": [1.0, 0.9, 0.7]}}, "backward": {"rev-vdW-DF2_zero_point_change_to_the_top_eV": -0.07, "rev-vdW-DF2_prefactor_over_the_top_at_300_°C_per_s": "1.6e+13", "log10_rate_constant_per_s": {"rev-vdW-DF2": [5.0, 6.5, 7.5], "r²SCAN+rVV10": [4.2, 5.8, 7.0], "optB88-vdW": [5.5, 6.9, 7.9], "RPBE": [5.9, 7.3, 8.2], "range": [1.7, 1.5, 1.2], "range_without_RPBE": [1.3, 1.1, 0.9]}}}, "in_rev-vdW-DF2": {"apart": {"CHNH2*": "C to 1 Mo and 1 Si; N to 1 Mo", "CHNH*": "C to 1 Mo and 1 Si; N to 1 Mo and 1 Si", "H*": "H to 3 Mo"}, "along_the_path": {"before": {"eV_against_the_top_on_the_structures_mesh": -1.17, "parting_N3–H5_Å": 1.03, "bonded": "C to 1 Mo and 1 Si; N to 1 Mo"}, "top": {"eV_against_the_top_on_the_structures_mesh": 0.0, "parting_N3–H5_Å": 1.54, "bonded": "C to 1 Mo and 1 Si; N to 1 Mo; H to 1 Si"}, "after": {"eV_against_the_top_on_the_structures_mesh": -0.67, "parting_N3–H5_Å": 2.6, "bonded": "C to 1 Mo and 1 Si; N to 1 Mo; H to 1 Si"}}, "at_the_top": {"bonds_to_the_slab_Å": {"C1–Si(s)": [2.02], "C1–Mo(s)": [2.16], "N3–Mo(s)": [2.17], "H5–Si(s)": [1.64]}, "own_bonds_Å": {"C1–H2": 1.1, "C1–N3": 1.4, "N3–H4": 1.03}, "bader_charge_e": -1.26, "bader_charges_e": {"C1": -0.38, "H2": 0.04, "N3": -1.06, "H4": 0.37, "H5": -0.22}, "work_function_eV": {"clean": 4.7, "with_it": 4.39}, "d_band_centre_of_the_bonded_atoms_when_clean_eV": -0.28, "largest_move_of_a_slab_atom_Å": 0.22, "wavenumbers_cm-1": "1249i 216 253 344 395 509 624 742 802 1073 1081 1251 1299 2932 3341", "structure_Å": "C1 0.00 0.00 1.27; H2 0.11 0.61 2.18; N3 -0.22 -1.37 1.45; H4 0.13 -1.80 2.32; H5 -1.75 -1.51 1.40; Mo(s) -0.87 0.87 -0.51; Si(s) 1.58 0.09 0.01; Mo(s) -0.13 -2.22 -0.55; Si(s) -2.67 -1.33 0.05"}}, "run_times": ["a search for a fragment's poses with the learned potential PET-MAD (77 atoms): 135 s on 16 vCPUs (AMD EPYC).", "a search for a step's saddles with the learned potential PET-MAD (77 atoms): 688 s on 16 vCPUs (AMD EPYC).", "rev-vdW-DF2 search for a saddle and its ends in our DFT code, with the learned potential PET-MAD choosing the steps (77 atoms): 819 s on 16 vCPUs (Intel Xeon).", "rev-vdW-DF2 relaxation of a slab in our DFT code (72 atoms): 31 s on 16 vCPUs (AMD EPYC).", "rev-vdW-DF2 single point on a slab in our DFT code, with a search for lower electronic states, 3 runs (72 to 77 atoms): 19 to 363 s each on 16 vCPUs (AMD EPYC, Intel Xeon).", "r²SCAN+rVV10 single point on a slab in our DFT code, with a search for lower electronic states, 2 runs (72 to 77 atoms): 95 to 135 s each on 16 vCPUs (AMD EPYC).", "optB88-vdW single point on a slab in our DFT code, with a search for lower electronic states, 2 runs (72 to 77 atoms): 30 to 53 s each on 16 vCPUs (AMD EPYC).", "RPBE single point on a slab in our DFT code, with a search for lower electronic states, 2 runs (72 to 77 atoms): 39 to 89 s each on 16 vCPUs (AMD EPYC, Intel Xeon).", "searches for saddles and their ends with a learned potential, and not DFT (77 atoms): 21 s on one shared H100.", "rev-vdW-DF2 force constants of an adsorbate by finite differences in our DFT code (77 atoms): 393 s on 16 vCPUs (AMD EPYC)."]}